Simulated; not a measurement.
{"formula": "Bi3InS6", "space_group": "R3m", "property": "refractive index and optical absorption", "method": {"name": "r²SCAN with spin–orbit coupling, by independent particles, with the shift that would give HSE06's gap without the coupling, and without excitons, local fields or phonons", "program": "dft", "known_error": "In our tests it missed 15 measured gaps of compounds of Tl, Pb or Bi by 0.4 eV on average, mostly too low, and eight refractive indices were 4% too high."}, "notes": ["Each transition is smeared by 0.1 eV, which limits how well an onset is placed.", "Local fields would lower the index and the absorption most for light polarised perpendicular to its layers. In our tests on four layered semiconductors, that index less the one within the layers was 0.2 to 0.6 too high, so a large birefringence may be half the real one, and a small one many times too small or of the wrong sign.", "The remaining notes are on the crystal's structure and ground state.", "The ground state's two gaps alone don't show whether spin–orbit coupling has inverted the bands.", "Without spin–orbit coupling, the gap in r²SCAN+rVV10 of a compound of Pb, Bi or Po can be far wider than the real one, as it is in PbTe and Bi₂Te₃.", "With spin–orbit coupling a gap in r²SCAN+rVV10 is usually too narrow, unless the bands are inverted, so it needn't be nearer the real one than the gap without."], "caution": "Some of these results are doubtful; see the notes after them.", "structure": {"cell": {"a": 3.96, "c": 55.662}, "sites": [["Bi", "3a", 0, 0, 0], ["Bi", "3a", 0, 0, 0.103], ["Bi", "3a", 0, 0, 0.5041], ["In", "3a", 0, 0, 0.6022], ["S", "3a", 0, 0, 0.197], ["S", "3a", 0, 0, 0.2993], ["S", "3a", 0, 0, 0.41], ["S", "3a", 0, 0, 0.6927], ["S", "3a", 0, 0, 0.8034], ["S", "3a", 0, 0, 0.915]], "relaxed_in": "r²SCAN+rVV10", "starting_structure": "a calculated one, made by putting other elements into a structure from the Materials Project or the Crystallography Open Database and relaxing it with the learned potential PET-OMat"}, "values": {"refractive_index_at_long_wavelengths": 3.57, "electronic_permittivity": 12.8, "refractive_index_at_589_nm": 4.5, "refractive_index_at_589_nm_by_polarisation": {"across c": 4.59, "along c": 4.3}, "birefringence_at_long_wavelengths": 0.213, "birefringence_at_589_nm": 0.287, "abbe_number": null, "onset_of_direct_absorption_at_1_per_μm_eV": 1.01, "onset_above_band_gap_eV": 0.16, "onset_of_direct_absorption_at_10_per_μm_eV": 1.9, "direct_absorption_at_589_nm_per_μm": 19, "efficiency_of_an_ideal_solar_cell_0.5_μm_thick_by_direct_absorption_percent": 24.3}, "ground_state": {"method": "r²SCAN+rVV10", "program": "dft", "energy_above_hull_meV_per_atom": 42, "magnetic_order": "none"}, "notes_on_the_results": {"notes": ["Every transition is moved up by 0.26 eV, which without the coupling would make the least direct gap 1.46 eV, as in HSE06. The coupling narrows r²SCAN's least direct gap by 0.60 eV, to 0.59 eV, which the shift makes 0.86 eV. It narrows r²SCAN's band gap by 0.60 eV, and the same change turns the 1.46 eV in HSE06 into 0.85 eV.", "Some polarisation reaches 1 per μm at 0.99 eV, and at 1.17 eV all of them do, a spread of 0.18 eV. By axis, it is first reached at 0.99 eV across c and 1.17 eV along c.", "Up to 8 eV, the mean ε₂, smoothed, has a peak of 18 at 3.4 eV.", "Light of 589 nm lies above the direct gap, so the index there is the real part of a complex one, which we haven't tested and which can change fast with the wavelength. The mean index rises by 0.0834 from 656 to 486 nm, for an Abbe number of 41.9, which doesn't count, since the crystal absorbs at or near those wavelengths.", "Sunlight (AM1.5G) offers 52.2 mA/cm² above the band gap of 0.85 eV, of which a film 500 nm thick on a mirror, with no reflection at its front, absorbs 46.6. With only the radiative loss of a perfect absorber with that gap, a film's efficiency would be 24.3%.", "Without the coupling, by the same functional and shift, absorption would reach 1 per μm at 1.95 eV, which is 0.49 eV above its band gap of 1.46 eV; the spread between polarisations would be 0.27 eV; at 589 nm the absorption would be 2.2 per μm and the index 4.06; a film's efficiency would be 20.8%.", "The remaining notes are on the crystal's structure and ground state.", "The crystal's relaxation moved far from the starting structure."]}, "run_times": {"this_property": ["r²SCAN single point, 2 runs (10 atoms): 4 s (49 k-points) and 16 s (196 k-points) on 4 vCPUs.", "r²SCAN single point with band energies, 3 runs (10 atoms, 49 k-points): from 5 s (bands at 6 k-points) to 16 s (bands at 20 k-points) on 4 vCPUs, summing to 33 s.", "HSE06 single point with band energies (10 atoms, 64 k-points, bands at 4 k-points): 58 s on 16 vCPUs (AMD EPYC).", "r²SCAN+SOC single point with band energies (10 atoms, 49 k-points, with a search for the band edges): 60 s on 16 vCPUs (AMD EPYC).", "r²SCAN+SOC single point with independent-particle optics (10 atoms, 196 k-points, 1,568-point k-mesh for the optics, 94 empty bands): 7.6 min on 16 vCPUs (AMD EPYC).", "r²SCAN single point with independent-particle optics (10 atoms, 196 k-points, 1,568-point k-mesh for the optics, 47 empty bands): 62 s on 16 vCPUs (AMD EPYC).", "r²SCAN single point with independent-particle optics (10 atoms, 100 k-points, 47 empty bands): 4.0 min on 4 vCPUs (Intel Xeon).", "Together these used 3.2 vCPU-hours."]}}